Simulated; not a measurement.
{"series": "On amorphous HfOF₂, one Hf atom takes one HCOO after another", "what_changes": "their number", "about": "These values are gathered from the members' own records, and the series may have further members that aren't given here. A pair of members is compared in the methods that have both. The methods disagree on it if two put it in opposite orders, each by more than any stated margin, and it's otherwise too close to tell if one is within that margin. Signs are counted likewise. A percentage is null where the mean size is within the margin. Agreement between methods doesn't show that they're right.", "quantities": [{"quantity": "the energy to take up the last ligand from its acid, in eV", "methods_and_checks": ["A model of a step in thermal atomic layer etching. Materials and reagents are varied systematically, so this pair needn't be a known or workable etch. Each value is the energy of its equation's right side less the left, so a large positive one is a very unfavourable step. What isn't in square brackets is a gas. Each gas is the one written molecule, though some would condense or form dimers, as those of Al and Ga do strongly. Plane-wave PAW DFT, with no zero-point terms. Learned potentials proposed the structures, r²SCAN+rVV10 converged them, and any other method is a single point on those. RPBE has no dispersion term, so can put a state that dispersion binds, as it does a large adsorbed molecule, far too high. This sort missed our check against the temperatures at which chlorosilanes and TiCl₄ begin to etch fluoride powders, which tests only an order. Over 17 cases, the energy of an atom's whole removal from one flat face in r²SCAN+rVV10 put 28 of 38 like pairs (74%) in the measured order, where the mark was 75% and chance gives 50%. Those cases rest on seven slabs, and no other ligand or sort of surface was tested. With two or more ligands on the atom, one search alone can miss a far lower form. "], "members": [{"member": "1", "note": "[surface] + HCOOH → [Hf with 1 HCOO] + HF. It starts from a rebuilt surface, 0.24 eV below the prepared one in r²SCAN+rVV10, in which the Hf atom has moved 2.1 Å and has 6 F and 1 O as neighbours. With 1 HCOO, a ligand is mainly bonded to a neighbouring Hf atom. Its own record lists a doubt.", "r²SCAN+rVV10": -0.43, "HSE06-D3(BJ)": -0.43, "rev-vdW-DF2": -0.35, "ωB97M-V": -0.49}, {"member": "2", "note": "[Hf with 1 HCOO] + HCOOH → [Hf with 2 HCOO] + HF. It starts from a rebuilt surface, 0.24 eV below the prepared one in r²SCAN+rVV10, in which the Hf atom has moved 2.1 Å and has 6 F and 1 O as neighbours. With 1 HCOO, a ligand is mainly bonded to a neighbouring Hf atom. Its own record lists a doubt.", "r²SCAN+rVV10": -0.23, "HSE06-D3(BJ)": -0.28, "ωB97M-V": -0.25}, {"member": "3", "note": "[Hf with 2 HCOO] + HCOOH → [Hf with 3 HCOO] + HF. It starts from a rebuilt surface, 0.24 eV below the prepared one in r²SCAN+rVV10, in which the Hf atom has moved 2.1 Å and has 6 F and 1 O as neighbours. With 3 HCOO, the Hf atom has moved 2.3 Å from its place in the rebuilt surface. Its own record lists a doubt.", "r²SCAN+rVV10": 0.03, "HSE06-D3(BJ)": -0.03, "ωB97M-V": 0.0}, {"member": "4", "note": "[Hf with 3 HCOO] + HCOOH → [Hf with 4 HCOO] + HF. It starts from a rebuilt surface, 0.24 eV below the prepared one in r²SCAN+rVV10, in which the Hf atom has moved 2.1 Å and has 6 F and 1 O as neighbours. With 3 HCOO, the Hf atom has moved 2.3 Å from its place in the rebuilt surface. With 4 HCOO, the Hf atom has moved 2.5 Å from its place in the rebuilt surface. Its own record lists a doubt.", "r²SCAN+rVV10": -0.02, "HSE06-D3(BJ)": 0.06, "rev-vdW-DF2": 0.1, "RPBE": 0.8, "ωB97M-V": -0.05}]}, {"quantity": "the energy for the atom to leave with its ligands, in eV", "methods_and_checks": ["A model of a step in thermal atomic layer etching. Materials and reagents are varied systematically, so this pair needn't be a known or workable etch. Each value is the energy of its equation's right side less the left, so a large positive one is a very unfavourable step. What isn't in square brackets is a gas. Each gas is the one written molecule, though some would condense or form dimers, as those of Al and Ga do strongly. Plane-wave PAW DFT, with no zero-point terms. Learned potentials proposed the structures, r²SCAN+rVV10 converged them, and any other method is a single point on those. RPBE has no dispersion term, so can put a state that dispersion binds, as it does a large adsorbed molecule, far too high. This sort missed our check against the temperatures at which chlorosilanes and TiCl₄ begin to etch fluoride powders, which tests only an order. Over 17 cases, the energy of an atom's whole removal from one flat face in r²SCAN+rVV10 put 28 of 38 like pairs (74%) in the measured order, where the mark was 75% and chance gives 50%. Those cases rest on seven slabs, and no other ligand or sort of surface was tested. With two or more ligands on the atom, one search alone can miss a far lower form. "], "members": [{"member": "1", "note": "[Hf with 1 HCOO] → [vacancy] + HfF₃(HCOO). It starts from a rebuilt surface, 0.24 eV below the prepared one in r²SCAN+rVV10, in which the Hf atom has moved 2.1 Å and has 6 F and 1 O as neighbours. With 1 HCOO, a ligand is mainly bonded to a neighbouring Hf atom. Its own record lists a doubt.", "r²SCAN+rVV10": 3.8, "HSE06-D3(BJ)": 3.28, "rev-vdW-DF2": 2.86, "ωB97M-V": 3.93}, {"member": "2", "note": "[Hf with 2 HCOO] → [vacancy] + HfF₂(HCOO)₂. It starts from a rebuilt surface, 0.24 eV below the prepared one in r²SCAN+rVV10, in which the Hf atom has moved 2.1 Å and has 6 F and 1 O as neighbours. Its own record lists a doubt.", "r²SCAN+rVV10": 4.14, "HSE06-D3(BJ)": 3.7, "rev-vdW-DF2": 3.23, "ωB97M-V": 4.25}, {"member": "3", "note": "[Hf with 3 HCOO] → [vacancy] + HfF(HCOO)₃. It starts from a rebuilt surface, 0.24 eV below the prepared one in r²SCAN+rVV10, in which the Hf atom has moved 2.1 Å and has 6 F and 1 O as neighbours. With 3 HCOO, the Hf atom has moved 2.3 Å from its place in the rebuilt surface. Its own record lists a doubt.", "r²SCAN+rVV10": 4.19, "HSE06-D3(BJ)": 3.86, "rev-vdW-DF2": 3.29, "RPBE": 0.78, "ωB97M-V": 4.33}, {"member": "4", "note": "[Hf with 4 HCOO] → [vacancy] + Hf(HCOO)₄. It starts from a rebuilt surface, 0.24 eV below the prepared one in r²SCAN+rVV10, in which the Hf atom has moved 2.1 Å and has 6 F and 1 O as neighbours. With 4 HCOO, the Hf atom has moved 2.5 Å from its place in the rebuilt surface. Its own record lists a doubt.", "r²SCAN+rVV10": 4.42, "HSE06-D3(BJ)": 4.06, "rev-vdW-DF2": 3.49, "RPBE": 0.5, "ωB97M-V": 4.57}]}, {"quantity": "the energy of the whole removal from this site, in eV", "methods_and_checks": ["A model of a step in thermal atomic layer etching. Materials and reagents are varied systematically, so this pair needn't be a known or workable etch. Each value is the energy of its equation's right side less the left, so a large positive one is a very unfavourable step. What isn't in square brackets is a gas. Each gas is the one written molecule, though some would condense or form dimers, as those of Al and Ga do strongly. Plane-wave PAW DFT, with no zero-point terms. Learned potentials proposed the structures, r²SCAN+rVV10 converged them, and any other method is a single point on those. RPBE has no dispersion term, so can put a state that dispersion binds, as it does a large adsorbed molecule, far too high. This sort missed our check against the temperatures at which chlorosilanes and TiCl₄ begin to etch fluoride powders, which tests only an order. Over 17 cases, the energy of an atom's whole removal from one flat face in r²SCAN+rVV10 put 28 of 38 like pairs (74%) in the measured order, where the mark was 75% and chance gives 50%. Those cases rest on seven slabs, and no other ligand or sort of surface was tested. With two or more ligands on the atom, one search alone can miss a far lower form. "], "members": [{"member": "1", "note": "[surface] + HCOOH → [vacancy] + HfF₃(HCOO) + HF. It starts from a rebuilt surface, 0.24 eV below the prepared one in r²SCAN+rVV10, in which the Hf atom has moved 2.1 Å and has 6 F and 1 O as neighbours. Its own record lists a doubt.", "r²SCAN+rVV10": 3.37, "HSE06-D3(BJ)": 2.84, "rev-vdW-DF2": 2.51, "ωB97M-V": 3.44}, {"member": "2", "note": "[surface] + 2 HCOOH → [vacancy] + HfF₂(HCOO)₂ + 2 HF. It starts from a rebuilt surface, 0.24 eV below the prepared one in r²SCAN+rVV10, in which the Hf atom has moved 2.1 Å and has 6 F and 1 O as neighbours. Its own record lists a doubt.", "r²SCAN+rVV10": 3.48, "HSE06-D3(BJ)": 2.98, "rev-vdW-DF2": 2.7, "RPBE": 1.0, "ωB97M-V": 3.51}, {"member": "3", "note": "[surface] + 3 HCOOH → [vacancy] + HfF(HCOO)₃ + 3 HF. It starts from a rebuilt surface, 0.24 eV below the prepared one in r²SCAN+rVV10, in which the Hf atom has moved 2.1 Å and has 6 F and 1 O as neighbours. Its own record lists a doubt.", "r²SCAN+rVV10": 3.57, "HSE06-D3(BJ)": 3.12, "rev-vdW-DF2": 2.87, "ωB97M-V": 3.58}, {"member": "4", "note": "[surface] + 4 HCOOH → [vacancy] + Hf(HCOO)₄ + 4 HF. It starts from a rebuilt surface, 0.24 eV below the prepared one in r²SCAN+rVV10, in which the Hf atom has moved 2.1 Å and has 6 F and 1 O as neighbours. Its own record lists a doubt.", "r²SCAN+rVV10": 3.78, "HSE06-D3(BJ)": 3.38, "rev-vdW-DF2": 3.17, "ωB97M-V": 3.77}]}]}